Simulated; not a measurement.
{"property": "XPS core-level shifts at a defect", "host": "monoclinic HfO₂", "formula": "HfO2", "space_group": "P2_1/c", "defect": "Sn on a site of Hf next to Ta on a site of Hf", "symbol": "Sn_Hf–Ta_Hf(-1)", "charge": -1, "series": ["Core-level shifts of Ta in monoclinic HfO₂", "Core-level shifts of Sn in monoclinic HfO₂", "Core-level shifts of the host's atoms around a guest on a site of Hf next to Ta on a site of Hf in monoclinic HfO₂"], "method": "Every value is calculated by DFT, and not measured, in the plane-wave PAW program VASP 6.6.1. The cell has 144 sites, on a lattice from r²SCAN in our DFT code, with one mean-value k-point, a cutoff of 410 eV and the PAW files Hf_sv_GW, O, Sn_d and Ta_pv. The start is the lowest state of this charge in an earlier search of many sites, shapes and spins, in r²SCAN and HSE06. Its relaxation is in the meta-GGA r²SCAN, as a closed shell. That state's bonds, charges and core levels are used to choose at most three atoms, within 5.5 Å of the defect. On that structure, r²SCAN, the screened hybrid HSE06 and the GGA PBEsol give each one's binding energy as the difference of two total energies (ΔSCF), without and with a whole core hole. Its electron leaves the cell, the valence electrons relax, and the atoms and the other core electrons are held. The hole has no spin, and there is no spin–orbit coupling. Such an energy holds a constant of the PAW file, so only its shift is given, from a reference in the same supercell. Our own code aligns each cell with the perfect one by its far atoms' core levels, and takes out the potential of a charged defect's images, as Kumagai and Oba's point charges (Phys. Rev. B 89, 195205) in the crystal's calculated static permittivity. Bader charges are from critic2, with the smooth valence density summed in the whole density's basins, so they can differ from all-electron ones. The warm-ups start from neutral atoms' density, which in a charged cell draws a harmless warning from VASP's mixer (BRMIX).", "definitions": "A positive shift is to a higher binding energy. It's that between two peaks of one sample, with one Fermi level, in the limit of few defects. A defect that moves the Fermi level also moves all the peaks together, which isn't counted. A charged defect's own potential is counted, with no screening by free carriers or by a nearby defect of the other sign. The initial-state part is from the Kohn–Sham core level in the ground state, and the screening part is the rest, which is negative where the electrons screen the hole better than at the reference. The final state is the one that an SCF with a closed shell reached, and there are no satellites, widths or intensities. Few atoms lie beside a dilute defect, so a shift doesn't show that its peak could be seen. A small v is a vacancy.", "lab_check": "This method missed its lab check, whose mark was a mean miss of 25%. On 36 shifts of a host's atom with one or two known bonds changed, r²SCAN's mean miss was 0.63 eV, or 56% of the measured shifts' mean size (59% in HSE06 and 52% in PBEsol). Of the 34 that were measured at 0.3 eV or more, it gave 33 the right sign and 1 almost no shift, but it gave the smaller shift of Si–H in silicon the wrong sign. All are lines of O, C, Si, Ge or As, so no metal's line was checked, and none was measured at a lone defect in a bulk crystal. They are of the same bond at a surface, at an interface or in a film, where its strain, screening and charge differ. Our shift was too large in 13 of the 14 where our defect was charged (mostly O–H), and too small in 15 of the 22 where it was neutral. On 6 shifts between two forms of a guest, mostly in heavily doped or implanted samples, r²SCAN's mean miss was 2.55 eV (89%), with every sign right. Most of that miss is from two shifts in SiO₂ between forms of opposite charge, which it made about 2.5 times too large.", "known_error": "In our tests in r²SCAN, a cell about twice as large moved 35 shifts at 16 charged defects by a mean 0.02 eV (1.5% of their mean size) and at most 0.08, and 12 shifts at 6 neutral ones by a mean 0.04 eV (6%) and at most 0.15, at a deep defect in silicon. A cutoff of 600 eV with harder PAW files for the light elements moved 20 shifts by a mean 0.01 eV (0.7%). Like atoms' core levels in the perfect cells differ by up to 0.04 eV, and mostly by under 0.01, so a shift of under 0.1 eV means little. Searching 61 defects again, with three times the random moves, found a lower state at 7 of their 183 stable charges (4%).", "notes": ["In our test on one pair of gas molecules, the frozen core of this PAW file for Ta made the Ta 4f shift 16% larger than all-electron ΔSCF's in PySCF."], "lines": [{"line": "Ta 4f", "atom": "Ta1", "which": "the defect's own Ta", "neighbours_in_r²SCAN": "7 O at 1.90 to 2.19 Å", "Bader_charge_in_r²SCAN_e": 2.87, "against": "the line of Ta_Hf(+1) in the same crystal", "note": "With the hole the far atoms feel only part of the charge that they do of a hole in the perfect crystal (59% in r²SCAN, 57% in HSE06 and 65% in PBEsol). So some charge may have fallen towards that hole, or another final state may lie close by, and this shift is less sure.", "shift_eV": {"r²SCAN": -1.47, "HSE06": -1.51, "PBEsol": -1.29}, "agreement_between_methods": "The three methods agree on the sign. They span 0.22 eV, or 15% of their mean size.", "parts_in_r²SCAN_eV": {"initial_state": -0.84, "screening": -0.63}, "alignment_and_images_included_in_r²SCAN_eV": -0.33, "reference_sites_in_r²SCAN": [{"neighbours": "7 O at 1.94 to 2.21 Å", "Bader_charge_e": 2.94}]}, {"line": "Sn 3d", "atom": "Sn2", "which": "the defect's own Sn", "neighbours_in_r²SCAN": "7 O at 2.12 to 2.58 Å", "Bader_charge_in_r²SCAN_e": 1.58, "against": "the line of Sn_Hf(0) in the same crystal", "shift_eV": {"r²SCAN": -2.13, "HSE06": -2.23, "PBEsol": -1.93}, "agreement_between_methods": "The three methods agree on the sign. They span 0.30 eV, or 14% of their mean size.", "parts_in_r²SCAN_eV": {"initial_state": -1.86, "screening": -0.27}, "alignment_and_images_included_in_r²SCAN_eV": -0.22, "reference_sites_in_r²SCAN": [{"neighbours": "7 O at 2.04 to 2.39 Å", "Bader_charge_e": 2.56}]}, {"line": "O 1s", "atom": "O3", "which": "the O whose bonds the defect changes most, or one of several such, which is on or near a site of its own, 1.9 Å from the nearest part of the defect", "neighbours_in_r²SCAN": "1 Ta at 1.90 Å, 1 Hf at 2.14 Å and 1 Sn at 2.32 Å", "Bader_charge_in_r²SCAN_e": -1.23, "against": "the line of O on the same kind of site in the perfect crystal", "shift_eV": {"r²SCAN": 0.01, "HSE06": -0.01, "PBEsol": -0.01}, "shift_from_the_mean_line_of_all_its_sites_eV": {"r²SCAN": -0.24, "HSE06": -0.27, "PBEsol": -0.24}, "agreement_between_methods": "The three methods agree that it's within 0.1 eV of zero. They span 0.02 eV.", "parts_in_r²SCAN_eV": {"initial_state": 0.36, "screening": -0.35}, "alignment_and_images_included_in_r²SCAN_eV": -0.2, "reference_sites_in_r²SCAN": [{"share": 0.5, "neighbours": "4 Hf at 2.14 to 2.25 Å", "Bader_charge_e": -1.35, "shift_from_the_mean_eV": 0.24}, {"is_this_atom's": true, "share": 0.5, "neighbours": "3 Hf at 2.04 to 2.14 Å", "Bader_charge_e": -1.29, "shift_from_the_mean_eV": -0.24}]}], "structure_in_r²SCAN": {"shape": "One Ta lies on a 7-fold site of Hf, with 7 O at 1.90 to 2.19 Å. One Sn lies on a 7-fold site of Hf, with 7 O at 2.12 to 2.58 Å. Those two atoms are 3.48 Å apart.", "largest_force_eV_per_Å": 0.03, "triplet_above_the_closed_shell_at_this_structure_and_k_point_eV": 1.74, "nearest_and_most_shifted_atoms": {"columns": "atom, x, y and z (Å from the defect's middle), Bader charge (e), and initial-state shift (eV; Hf 4f, O 1s, Sn 3d and Ta 4f) from its own site in the perfect crystal, or for one of the defect's own atoms from its reference", "rows": ["Ta1 -0.270 1.090 1.329 +2.87 -0.84", "Sn2 0.270 -1.090 -1.329 +1.58 -1.86", "O3 0.933 -0.261 0.739 -1.23 +0.36", "O4 1.385 2.231 1.594 -1.27 +0.10", "O5 -1.531 0.273 -0.087 -1.30 -0.28", "O6 0.441 0.516 3.210 -1.27 +0.08", "O7 -1.782 -0.001 2.338 -1.32 +0.04", "O8 -0.792 2.604 -0.063 -1.33 -0.08", "O9 2.096 -2.114 -0.976 -1.30 -0.26", "O10 1.393 0.581 -2.080 -1.29 -0.50", "O11 -1.307 2.632 2.498 -1.34 +0.04", "O12 -0.577 -2.657 -2.889 -1.33 -0.51", "O13 -1.080 -2.766 -0.007 -1.32 -0.49", "O14 -1.070 0.135 -3.117 -1.34 -0.63", "Hf15 2.686 -1.484 0.901 +2.64 -0.06", "Hf16 2.208 1.547 3.489 +2.65 -0.07", "Hf17 0.618 1.123 -3.928 +2.64 -0.34", "Hf18 3.088 1.566 -1.764 +2.62 -0.34", "O19 -2.892 -2.904 -3.609 -1.29 -0.38"]}, "references": {"Sn_Hf(0)": "One Sn lies on a 7-fold site of Hf, with 7 O at 2.04 to 2.39 Å.", "Ta_Hf(+1)": "One Ta lies on a 7-fold site of Hf, with 7 O at 1.94 to 2.21 Å."}, "primitive_cell_Å": ["5.1136 0.0000 -0.0068", "0.0000 5.1816 0.0000", "-0.8647 0.0000 5.2237"], "supercell_matrix": [[-1, 2, -1], [1, 2, 1], [2, -1, -1]], "nearest_image_Å": 12.4}, "run_times": ["r²SCAN relaxation in VASP, with core levels and a triplet's single point, 3 runs (144 atoms): 895 to 1,025 s each on 16 vCPUs (AMD EPYC).", "r²SCAN relaxation of the perfect cell in VASP, with core levels and Bader charges (144 atoms): 341 s on 16 vCPUs (AMD EPYC).", "r²SCAN single point in VASP, and its Bader charges in critic2, 4 runs (144 atoms): 268 to 323 s each on 16 vCPUs (AMD EPYC, Intel Xeon).", "r²SCAN single points without a core hole and with each, in VASP, from a semilocal warm-up, 4 runs (144 atoms): 508 to 1,363 s each on 16 vCPUs (AMD EPYC).", "HSE06 single point without a core hole, in VASP, from a semilocal warm-up, 4 runs (144 atoms): 1,096 to 2,390 s each on 16 vCPUs (AMD EPYC, Intel Xeon).", "HSE06 single point with a core hole, in VASP, from a semilocal warm-up, 7 runs (144 atoms): 1,254 to 2,032 s each on 16 vCPUs (AMD EPYC, Intel Xeon).", "PBEsol single points without a core hole and with each, in VASP, from a semilocal warm-up, 4 runs (144 atoms): 199 to 1,038 s each on 16 vCPUs (AMD EPYC).", "PBEsol single point without a core hole, in VASP, from a semilocal warm-up (144 atoms): 222 s on 16 vCPUs (AMD EPYC)."]}